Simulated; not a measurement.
{"title": "an adsorbed RuO taking F from the terrace, and leaving as RuOF, on Ru(10-10) with 9 F on the cell's terrace", "sort": "a metal adatom's uptake of a ligand, and its desorption", "process": "chemical etching, by neutral molecules or atoms in a vacuum, with no ions, light or solvent", "equation": "*RuO + *F → RuOF(g)", "notation": "A star marks an atom or group that is bound to the metal, and (g) one molecule in the gas. The adatom is written with every ligand that touches it, whether or not that also touches the terrace.", "surface": "Ru(10-10), with one Ru adatom as *RuO, and 9 further F on the terrace in each cell (9.8 per nm²). A learned potential relaxed 240 arrangements, and DFT 3 of the lowest that have just those ligands on the adatom, a further F near it and a whole terrace. The lowest that kept those ligands and the terrace in DFT began the search for paths. But the energies count from a form that r²SCAN+rVV10 puts about 0.13 eV lower. It came from a later check, which compared the minima that DFT had already met with any new ones that a learned potential proposed and DFT relaxed, with the further F at any distance. Another may be lower still.", "series": [{"series": "A metal's adatom takes a ligand from the terrace and desorbs (the element that it takes: F; the atoms of that element that it already has: 0; its other ligands, which are O atoms: 1; the atoms of that element on the cell's terrace: 9)", "what_changes": "the metal and its face", "here": "Ru on Ru(10-10)"}, {"series": "A metal's adatom takes a ligand from the terrace and desorbs (the metal and its face: Ru on Ru(10-10); the element that it takes: F; its other ligands, which are O atoms: 1; the atoms of that element on the cell's terrace: 9)", "what_changes": "the atoms of that element that it already has", "here": 0}, {"series": "A metal's adatom takes a ligand from the terrace and desorbs (the metal and its face: Ru on Ru(10-10); the element that it takes: F; the atoms of that element that it already has: 0; the atoms of that element on the cell's terrace: 9)", "what_changes": "its other ligands, which are O atoms", "here": 1}, {"series": "A metal's adatom takes a ligand from the terrace and desorbs (the metal and its face: Ru on Ru(10-10); the element that it takes: F; the atoms of that element that it already has: 0; its other ligands, which are O atoms: 1)", "what_changes": "the atoms of that element on the cell's terrace", "here": 9}], "method": {"slab": "The slab was cut from the bulk crystal, with 8 atomic layers. The lowest 4 are held at the bulk's places. For this record DFT relaxed all but the 32 held atoms of the slab's 75 (Ru₆₅OF₉), in a periodic cell of 10.79 by 10.07 Å at 122° (0.92 nm²) that is 22.5 Å high.", "dft": "Plane-wave PAW DFT, with a cutoff of 570 eV (around which the plane waves fade out), a 3×3 mesh of k-points centred on Γ, Gaussian smearing of 0.2 eV and a dipole correction. Each gas is one molecule in a box, at the same cutoff. Structures were converged on r²SCAN+rVV10's own forces, to 0.03 eV/Å unless a doubt says otherwise, by our optimiser, in which a learned potential only chooses the next point. Each energy is then a single point with a search for lower electronic states, magnetic ones included. The values in rev-vdW-DF2 and RPBE are such single points on r²SCAN+rVV10's structures, and not those methods' own minima or saddles. RPBE has no dispersion term, so can put a state that dispersion binds, as it does a large adsorbed molecule, far too high.", "search": "Paths were searched with the potential PET-MAD (PET-MAD-S 1.6, learned from r²SCAN without spin), with D3(BJ) added. From 8 choices of reacting atoms it relaxed 381 poses with the bonds half made, tried to climb from 32 of them to saddles, and drove the bonds from 40 other starts, and found 43 paths, repeats included. The choices were of these sorts: with F pulled along the terrace; with F pulled off the terrace. 9 of the lowest paths were then tried in DFT. Each saddle has a negative curvature in DFT, and was followed down on both sides. A lower path, or another reaction altogether, may exist. Beside those counts, a second search from 59 new starts, with another learned potential, offered DFT three further paths. DFT's choice at that stage came from it. The path from those searches leaves out a move of over 1 Å on the terrace. So a learned potential tried 41 hops, turns and uptakes, in search of a whole route, with any minima that the terrace's symmetry or an exchange of like atoms relates taken as one. DFT sized 2 routes, by a few steps of relaxation at new minima, and across the proposed modes of new saddles. DFT tried and failed to follow 1 route to a sound product. The record gives the best that DFT then followed, with each saddle converged and followed down on both sides. Not every saddle's vibrations were calculated, and at those without, only a few directions were tested for a second negative curvature.", "zero_point_terms": "They are harmonic, from the vibrations of 8 atoms at and around the reacting bonds, with all the others held.", "warnings": "The optimiser's points go through the program's interface for dynamics, which can warn of a trajectory's energy whenever the search jumps to an unrelated structure. A real change of electronic state at a given structure shows against its single point, and is then listed as a doubt."}, "known_errors": ["This sort of step hasn't been checked against measurements. In a related check of 14 measured bonds of H, O, Cl and I atoms to metals, r²SCAN+rVV10 overbound by a mean 12% (28% in the four with a halogen), where RPBE erred by 5%.", "In 25 such steps whose site and path were searched again, from other seeds and harder, the barrier moved by a mean 0.09 eV (16%). It fell by 0.1 to 0.2 eV in four, and rose by 0.1 to 0.5 eV in six. ", "Energies are electronic ones, extrapolated to no smearing, with no zero-point, thermal or entropy terms and no spin–orbit coupling. They hold for this slab and coverage, and the slab's size wasn't varied for this case.", "The adatom stands for one that a step edge, an ion or earlier etching has supplied, and the cost of making it isn't included. Real metals often etch through a thicker reacted layer, or as dimers and trimers, which weren't calculated."], "doubts": ["The leaving molecule has an open shell, for which semilocal DFT without spin–orbit coupling is less sure. That bears only on the energies to the gas.", "Some of these results are doubtful; see the notes after them."], "reacting_bonds": {"mechanism_searched": "The adatom binds one more F, which may also stay bound to the terrace. The path ends at the adsorbed RuOF, if that has a minimum, and the desorption is then given only as an energy.", "bonds_to_form": ["Ru65–F67"], "bonds_free_to_break_or_stay": ["Ru54–F67", "Ru62–F67"]}, "outcome": "Two saddles were found on the path. The step's largest rise is from the path's end to the products apart. At the barrier's saddle another adsorbed F moves most. The new bond forms over another saddle than the barrier's, which r²SCAN+rVV10 puts at +0.06 eV from the surface before the step. At the path's end the new ligand is on 1 terrace atom.", "values": [{"quantity": "barrier"}, {"quantity": "reverse barrier"}, {"quantity": "largest rise", "definition": "Each method's own largest rise from one state to a later one, between the reactants and the products, among the states that it calculated. In r²SCAN+rVV10 it's from the path's end to the products apart.", "eV": {"r²SCAN+rVV10": 5.42, "rev-vdW-DF2": 5.24, "RPBE": 3.59}, "agreement": "The slab's 2 methods with dispersion span 0.18 eV, or 3% of r²SCAN+rVV10's value.", "zero_point_term_to_add_eV": {"r²SCAN+rVV10": -0.08}}, {"quantity": "reaction energy", "definition": "The energy of the products apart less that of the surface before the step. It's negative where the step releases energy. The surface after is the lowest of 3 relaxed forms.", "eV": {"r²SCAN+rVV10": 4.49, "rev-vdW-DF2": 4.19}, "zero_point_term_to_add_eV": {"r²SCAN+rVV10": -0.06}}, {"quantity": "reaction energy before anything leaves", "definition": "The energy of the path's end less that of the surface before the step. The path's end may not be the adsorbed product's lowest form.", "eV": {"r²SCAN+rVV10": -0.93, "rev-vdW-DF2": -1.06}, "zero_point_term_to_add_eV": {"r²SCAN+rVV10": 0.01}}, {"quantity": "desorption energy of what leaves", "definition": "The energy of the products apart less that of the path's end. It includes the surface's relaxation afterwards, and no barrier to it was searched for. The path's end may not be the adsorbed product's lowest form.", "eV": {"r²SCAN+rVV10": 5.42, "rev-vdW-DF2": 5.24, "RPBE": 3.59}, "agreement": "The slab's 2 methods with dispersion agree on the sign, and span 0.18 eV, or 3% of r²SCAN+rVV10's value. RPBE, without dispersion, has the same sign as r²SCAN+rVV10.", "zero_point_term_to_add_eV": {"r²SCAN+rVV10": -0.08}}, {"quantity": "reaction energy to the lowest adsorbed product found", "definition": "The energy of the lowest adsorbed product of a separate search, to which no path is given, less that of the surface before the step. In it the adatom is on 4 terrace atoms, and has O at 1.93 Å (on 2 terrace atoms) and F at 1.95 Å (on 1 terrace atom).", "eV": {"r²SCAN+rVV10": -1.08, "rev-vdW-DF2": -1.22}}, {"quantity": "desorption energy from the lowest adsorbed product found", "definition": "The energy of the products apart less that of this adsorbed product. No barrier to it was searched for.", "eV": {"r²SCAN+rVV10": 5.57, "rev-vdW-DF2": 5.41, "RPBE": 3.76}, "agreement": "The slab's 2 methods with dispersion agree on the sign, and span 0.16 eV, or 3% of r²SCAN+rVV10's value. RPBE, without dispersion, has the same sign as r²SCAN+rVV10."}], "notes": ["In the surface after the step the other adsorbed F atoms are in the lowest arrangement that was relaxed for this record, so the energies to the gas include their rearranging.", "No rate is given, since the barrier or the vibrations that were calculated don't support one.", "In rev-vdW-DF2 the atoms' moments differ much from r²SCAN+rVV10's in the surface before the step, the surface after the step, the leaving gas, saddle 1, saddle 2 and the path's end.", "RPBE's values are less sure, since the program warned of the leaving gas and saddle 1 (changed spin, unconfirmed state).", "In RPBE the atoms' moments differ much from r²SCAN+rVV10's in the surface before the step, the surface after the step, the leaving gas, saddle 1, saddle 2 and the path's end."], "states": {"about": "All of these are r²SCAN+rVV10's, unless a key names another method. An atom's number is its place in the cell, and a bonded neighbour is any atom within about 1.3 times the sum of the covalent radii, which at a saddle can be a mere contact. Energies count from the surface before the step, with any arriving gas far away. An imaginary wavenumber is from DFT's curvature along a direction that the optimiser's model gave, so its size is a lower limit. Atoms' moments are Hirshfeld's. Where a molecule has no bound empty level, its LUMO is a state of its box. A d band's centre is taken from 10 eV below the Fermi level to 5 eV above. The dipole is the whole cell's, and is positive where its positive end is on top.", "in_order": [{"state": "the surface before the step", "is": "a minimum", "energy_eV": 0.0, "lengths_Å": {"Ru65–F67": 4.22, "Ru54–F67": 2.13, "Ru62–F67": 2.8}, "bonded_neighbours_Å": {"Ru54": "F67 2.13, 10 Ru at 2.57 to 2.72", "Ru62": "F74 2.11, 9 Ru at 2.57 to 2.66", "Ru65": "O66 2.05, Ru49 2.48, Ru63 2.54, Ru62 2.57, Ru55 2.62", "F67": "Ru60 2.07, Ru54 2.13"}, "bader_charges_e": {"Ru54": 0.26, "Ru62": 0.25, "Ru65": 0.5, "F67": -0.61}, "moments_muB": {"cell": 1.51, "Ru54": -0.05, "Ru62": 0.11, "Ru65": 1.68, "F67": 0.0}, "work_function_eV": 6.04, "d_band_centres_from_the_fermi_level_eV": {"Ru54": -2.09, "Ru62": -2.0, "Ru65": -1.59}, "cell's_moment_by_method_muB": {"r²SCAN+rVV10": 1.5, "rev-vdW-DF2": 0.0, "RPBE": 0.6}, "dipole_e_Å": -0.59}, {"state": "the path's start", "is": "a minimum", "energy_eV": 0.0, "lengths_Å": {"Ru65–F67": 4.22, "Ru54–F67": 2.13, "Ru62–F67": 2.8}}, {"state": "saddle 1", "is": "a saddle", "lengths_Å": {"Ru65–F67": 3.76, "Ru54–F67": 2.16, "Ru62–F67": 2.27}, "angles_deg": {"Ru54–F67–Ru65": 113, "Ru62–F67–Ru65": 42}, "imaginary_wavenumber_per_cm": 52, "bonded_neighbours_Å": {"Ru54": "F67 2.16, 10 Ru at 2.61 to 2.72", "Ru62": "F67 2.27, 9 Ru at 2.55 to 2.64", "Ru65": "O66 2.03, Ru49 2.46, Ru63 2.53, Ru62 2.56, Ru55 2.61", "F67": "Ru54 2.16, Ru60 2.22, Ru62 2.27"}, "bader_charges_e": {"Ru54": 0.23, "Ru62": 0.27, "Ru65": 0.49, "F67": -0.63}, "moments_muB": {"cell": 1.15, "Ru54": -0.04, "Ru62": 0.07, "Ru65": 1.53, "F67": 0.0}, "work_function_eV": 6.04, "dipole_e_Å": -0.59, "other_bonds_since_the_reactants": "Ru58–F75 and Ru64–F74 formed"}, {"state": "intermediate 1", "is": "a minimum", "energy_eV": -0.02, "lengths_Å": {"Ru65–F67": 3.72, "Ru54–F67": 2.15, "Ru62–F67": 2.09}, "other_bonds_since_the_reactants": "Ru58–F75, Ru60–F69 and Ru64–F74 formed, and Ru58–F69, Ru60–F67, Ru62–F74 and Ru64–F75 parted"}, {"state": "saddle 2", "is": "a saddle", "energy_eV": 0.06, "lengths_Å": {"Ru65–F67": 3.3, "Ru54–F67": 2.59, "Ru62–F67": 1.99}, "angles_deg": {"Ru54–F67–Ru65": 117, "Ru62–F67–Ru65": 51}, "imaginary_wavenumber_per_cm": 124, "bonded_neighbours_Å": {"Ru54": "10 Ru at 2.59 to 2.70", "Ru62": "F67 1.99, 9 Ru at 2.54 to 2.65", "Ru65": "O66 2.05, Ru49 2.47, Ru63 2.53, Ru62 2.57, Ru55 2.64", "F67": "Ru62 1.99"}, "bader_charges_e": {"Ru54": 0.16, "Ru62": 0.32, "Ru65": 0.53, "F67": -0.63}, "moments_muB": {"cell": 1.37, "Ru54": -0.06, "Ru62": 0.08, "Ru65": 1.64, "F67": 0.0}, "work_function_eV": 6.12, "dipole_e_Å": -0.63, "other_bonds_since_the_reactants": "Ru58–F75, Ru60–F69 and Ru64–F74 formed, and Ru58–F69, Ru60–F67, Ru62–F74 and Ru64–F75 parted"}, {"state": "the path's end", "is": "a minimum", "energy_eV": -0.93, "lengths_Å": {"Ru65–F67": 1.99, "Ru54–F67": 3.87, "Ru62–F67": 2.16}, "bonded_neighbours_Å": {"Ru54": "10 Ru at 2.58 to 2.70", "Ru62": "F67 2.16, 9 Ru at 2.52 to 2.69", "Ru65": "O66 1.93, F67 1.99, Ru49 2.48, Ru62 2.52, Ru63 2.58, Ru55 2.70", "F67": "Ru65 1.99, Ru62 2.16"}, "bader_charges_e": {"Ru54": 0.08, "Ru62": 0.28, "Ru65": 0.71, "F67": -0.63}, "moments_muB": {"cell": 0.3, "Ru54": 0.0, "Ru62": 0.02, "Ru65": 0.05, "F67": 0.0}, "work_function_eV": 6.23, "dipole_e_Å": -0.68, "other_bonds_since_the_reactants": "Ru58–F75, Ru60–F69 and Ru64–F74 formed, and Ru58–F69, Ru60–F67, Ru62–F74 and Ru64–F75 parted"}, {"state": "the surface after the step", "is": "a minimum", "bonded_neighbours_Å": {"Ru54": "10 Ru at 2.55 to 2.72", "Ru62": "F73 2.07, F72 2.17, 8 Ru at 2.55 to 2.85"}, "bader_charges_e": {"Ru54": 0.07, "Ru62": 0.43}, "moments_muB": {"cell": -1.56, "Ru54": -0.11, "Ru62": 0.27}, "work_function_eV": 6.35, "cell's_moment_by_method_muB": {"r²SCAN+rVV10": 1.6, "rev-vdW-DF2": 0.0, "RPBE": 0.0}, "dipole_e_Å": -0.74}, {"state": "the leaving gas", "is": "a molecule of RuOF", "lengths_Å": {"Ru65–F67": 1.86}, "bonded_neighbours_Å": {"Ru65": "O66 1.68, F67 1.86", "F67": "Ru65 1.86"}, "bader_charges_e": {"Ru65": 1.27, "F67": -0.61}, "moments_muB": {"molecule": 3.0, "Ru65": 2.47, "O66": 0.44}, "homo_lumo_gap_eV": {"r²SCAN+rVV10": 1.51}}]}, "structures": {"about": "Positions in Å of the reacting groups and the atoms that hold them, with the vacuum along +z. The minima and saddles are r²SCAN+rVV10's. The slab is periodic in its plane, so two bonded atoms may be printed a cell apart.", "the path's start": "Ru49 4.03 5.30 12.94; Ru54 1.29 1.08 13.00; Ru55 1.38 5.29 13.01; Ru57 5.42 7.39 13.84; Ru60 0.08 3.23 13.74; Ru62 2.73 3.21 13.70; Ru63 2.62 7.45 13.78; Ru65 2.90 5.32 15.14; O66 4.00 7.05 15.17; F67 0.74 1.70 14.97"}, "notes_on_the_results": {"doubts": ["In r²SCAN+rVV10 this slab is slightly lower with weak magnetic moments, which are probably an artefact of the functional.", "By saddle 1, Ru58–F75 formed too. The equation doesn't show that, and the energies include it.", "The program warned of the electronic state or energy of saddle 1 (unconfirmed state)."]}, "run_times": ["search for an adatom's site with the learned potential PET-MAD and D3(BJ), 2 runs (75 atoms): 710 to 759 s each on 16 vCPUs (AMD EPYC).", "r²SCAN+rVV10 relaxation, with the learned potential PET-MAD choosing the steps, 17 runs (72 to 75 atoms): 238 to 3,539 s each on 16 vCPUs (AMD EPYC, AMD EPYC 9755, Intel Xeon, Intel Xeon 6975P-C).", "r²SCAN+rVV10 single point, with a search for lower electronic states, 22 runs (72 to 75 atoms): 1,567 to 5,173 s each on 16 vCPUs (AMD EPYC, AMD EPYC 9755, Intel Xeon, Intel Xeon 6975P-C, Intel Xeon Platinum 8488C).", "r²SCAN+rVV10 relaxations of a molecule in the DFT code, from several shapes and spins (3 atoms): 2,573 s on 8 vCPUs (AMD EPYC).", "starts for a second search with the learned potential PET-MAD and D3(BJ), 2 runs (75 atoms): 297 to 307 s each on 8 vCPUs (AMD EPYC).", "searches for saddles and their ends with a learned potential, and not DFT, 7 runs (75 atoms): 4 to 93 s each on one shared H100.", "single points on a second search's paths with the learned potential PET-MAD and D3(BJ), 2 runs (75 atoms): 48 to 50 s each on 4 vCPUs (AMD EPYC).", "search for the step's paths with the learned potential PET-MAD and D3(BJ), 2 runs (75 atoms): 1,131 to 2,549 s each on 16 vCPUs (AMD EPYC).", "r²SCAN+rVV10 search for saddles and their ends in the DFT code, with the learned potential PET-MAD choosing the steps, 3 runs (75 atoms): 12,348 to 30,353 s each on 16 vCPUs (AMD EPYC 9755, Intel Xeon, Intel Xeon 6975P-C).", "relaxations with the learned potential PET-MAD and D3(BJ) (72 atoms): 282 s on 8 vCPUs (Intel Xeon).", "r²SCAN+rVV10 relaxation of a molecule in the DFT code, with the learned potential PET-MAD choosing the steps, 2 runs (3 atoms): 172 to 602 s each on 8 vCPUs (AMD EPYC, AMD EPYC 9755).", "r²SCAN+rVV10 single point of a molecule in the DFT code, with a search for lower electronic states, 2 runs (3 atoms): 93 to 247 s each on 8 vCPUs (AMD EPYC, AMD EPYC 9755).", "rev-vdW-DF2 single point of a molecule in the DFT code, with a search for lower electronic states (3 atoms): 149 s on 8 vCPUs (AMD EPYC).", "RPBE single point of a molecule in the DFT code, with a search for lower electronic states (3 atoms): 66 s on 8 vCPUs (AMD EPYC).", "rev-vdW-DF2 single point, with a search for lower electronic states, 2 runs (75 atoms): 591 to 603 s each on 16 vCPUs (AMD EPYC 9755, Intel Xeon 6975P-C).", "RPBE single point, with a search for lower electronic states, 2 runs (75 atoms): 638 to 1,147 s each on 16 vCPUs (AMD EPYC 9755).", "rev-vdW-DF2 single points on 3 structures in the DFT code, with a search for lower electronic states (75 atoms): 1,615 s on 16 vCPUs (Intel Xeon 6975P-C).", "RPBE single points on 3 structures in the DFT code, with a search for lower electronic states (75 atoms): 2,370 s on 16 vCPUs (Intel Xeon 6975P-C).", "r²SCAN+rVV10 force constants by finite differences in the DFT code, 6 runs (72 to 75 atoms): 4,517 to 12,717 s each on 16 vCPUs (AMD EPYC 9755, Intel Xeon 6975P-C, Intel Xeon Platinum 8259CL).", "r²SCAN+rVV10 force constants by finite differences in the DFT code (3 atoms): 283 s on 8 vCPUs (AMD EPYC).", "relaxations with a learned potential, and not DFT (75 atoms): 1 s on one shared H100.", "r²SCAN+rVV10 rough relaxation of a proposed saddle across its mode in the DFT code, with the learned potential PET-MAD choosing the steps, 3 runs (75 atoms): 1,719 to 2,205 s each on 16 vCPUs (AMD EPYC 9755).", "r²SCAN+rVV10 rough relaxation of a proposed minimum in the DFT code, with the learned potential PET-MAD choosing the steps (75 atoms): 1,824 s on 16 vCPUs (AMD EPYC 9755).", "rev-vdW-DF2 single points on 4 structures in the DFT code, with a search for lower electronic states (75 atoms): 4,108 s on 16 vCPUs (AMD EPYC 9755).", "RPBE single points on 4 structures in the DFT code, with a search for lower electronic states (75 atoms): 4,702 s on 16 vCPUs (AMD EPYC 9755)."]}